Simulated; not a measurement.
{"formula": "La4SnSiTe2", "space_group": "P2/m", "property": "band gap", "method": {"name": "HSE06, without phonons or spin–orbit coupling, but for the values that name the coupling", "program": "dft", "known_error": "In our tests HSE06 closed several narrow gaps, of up to 0.3 eV, and an optical one of 0.75 eV. A zero can also be false where the real crystal has a lower symmetry."}, "notes": ["The calculation keeps the crystal's symmetry, so it could miss a gap that needs orbitals or charges to order, or atoms to pair."], "structure": {"cell": {"a": 7.903, "b": 4.533, "c": 7.97, "beta": 109.13}, "sites": [["La", "2m", 0.2652, 0, 0.7721], ["La", "2n", 0.2535, 0.5, 0.2345], ["Sn", "1a", 0, 0, 0], ["Si", "1e", 0.5, 0.5, 0], ["Te", "1f", 0, 0.5, 0.5], ["Te", "1g", 0.5, 0, 0.5]], "relaxed_in": "r²SCAN+rVV10", "starting_structure": "a calculated one from the Alexandria database"}, "values": {"band_gap_eV": 0.0, "band_gap_with_spin_orbit_eV": 0.0}, "ground_state": {"method": "r²SCAN+rVV10", "program": "dft", "energy_above_hull_meV_per_atom": 37, "band_gap_eV": 0.0, "band_gap_with_spin_orbit_eV": 0.0, "magnetic_order": "none"}, "notes_on_the_results": {"notes": ["The valence and conduction bands overlap, by at least 0.38 eV.", "When HSE06 is made self-consistent with spin–orbit coupling, any gap is still under 0.05 eV."]}, "run_times": {"this_property": ["HSE06 single point with band energies (8 atoms, 54 k-points, bands at 10 k-points): 37 s on 16 vCPUs (AMD EPYC).", "HSE06+SOC single point with band energies (8 atoms, 54 k-points, bands at 1 k-point): 99 s on 32 vCPUs (AMD EPYC).", "Together these used 63 vCPU-minutes."]}}